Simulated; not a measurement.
{"formula": "CaRh3ZnSi", "space_group": "P-6m2", "property": "plasma frequency and Fermi velocity", "method": {"name": "r²SCAN", "program": "The DFT code and BoltzTraP2 26.3.1", "known_error": "In our tests on 28 metals, its plasma frequencies missed the measured ones by 13% in the median and were mostly too high, most of all in the magnets Fe and FeSn, at 1.7 and 2.6 times the measured."}, "notes": ["BoltzTraP2 interpolated the bands from 420 irreducible k-points. The sums over the Fermi surface are at 300 K, without spin–orbit coupling. The plasma frequency is Drude's, unscreened. All electrons are taken to have one mean free path λ, which isn't calculated. Correlations that make electrons heavier are left out."], "values": {"plasma_frequency_eV": 4.95, "rms_fermi_velocity_1e5_m_per_s": 5.95, "resistivity_times_mean_free_path_1e-16_ohm_m2": 13.1, "lowest_plasma_frequency_eV": 3.05, "highest_plasma_frequency_eV": 7.4, "resistivity_times_mean_free_path_along_best_axis_1e-16_ohm_m2": 6.48, "resistivity_times_mean_free_path_along_worst_axis_1e-16_ohm_m2": 26.9}, "structure": {"cell": {"a": 5.644, "c": 3.599}, "sites": [["Ca", "1a", 0, 0, 0], ["Rh", "3k", 0.5048, 0.4952, 0.5], ["Zn", "1c", "1/3", "2/3", 0], ["Si", "1e", "2/3", "1/3", 0]], "relaxed_in": "r²SCAN", "starting_structure": "a calculated one from the Open Quantum Materials Database"}, "ground_state": {"method": "r²SCAN", "program": "dft", "energy_above_hull_meV_per_atom": 51, "magnetic_order": "none"}, "notes_on_the_results": {"notes": ["The plasma frequency is 3.05 eV in the ab plane and 7.40 along c, with a root mean square of 4.95. On their own k-mesh, these sums have 0.44 states per eV and atom at the Fermi level.", "The resistivity times λ is 26.9 × 10⁻¹⁶ Ω m² in the ab plane and 6.48 along c, with a harmonic mean of 13.1."]}, "run_times": {"this_property": ["r²SCAN single point with band energies, 4 runs (6 atoms, 539 k-points): from 20 s (bands at 70 k-points) to 68 s (bands at 320 k-points) on 4 vCPUs (Intel Xeon), summing to 2.8 min.", "r²SCAN single point with band energies (6 atoms, 539 k-points, bands at 420 k-points): 6 s on 16 vCPUs (AMD EPYC).", "BoltzTraP2, band interpolation and Boltzmann transport, 3 runs (6 atoms, 4 bands): from 5 s (70 irreducible k-points) to 7 s (190 irreducible k-points) on 4 vCPUs (AMD EPYC), summing to 18 s.", "Together these used 14 vCPU-minutes."]}}